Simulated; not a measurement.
{"material": "amorphous Ge₂₄Si₁₆Sb₁₅Te₄₅", "family": "selector and phase-change alloys", "design": {"base": "Te", "second": "Ge", "second_percent": 24, "third": "Si", "third_percent": 16, "fourth": "Sb", "fourth_percent": 15}, "nominal_atomic_percent": {"Ge": 24.0, "Sb": 15.0, "Si": 16.0, "Te": 45.0}, "method": "One cell of this glass, which learned potentials quenched from the melt and DFT then relaxed. One cell's values scatter about the glass's. The melts were cooled under a load, which was chosen to bring six trial glasses near their measured densities. So fast a quench leaves more disorder than a real glass has, and the composition may really crystallise or unmix. VASP then calculated the cells in r²SCAN+rVV10 at one k-point, without spin. A learned potential proposes how the ions follow a strain or a field, and directions in which it slides are pinned. That can leave one cell's modulus a fifth too high. The moduli are Voigt's averages, an upper bound. Neighbours are counted within 0.4 Å of the sum of their covalent radii but not across four-membered rings, and their means are over the atoms. The mean bond length averages each kind of bond's median. The formation energy is from the elements' crystals and molecules, with no correction. The electrons' responses are plain r²SCAN's. The spectrum is of independent electrons on a finer mesh, with the empty bands raised by HSE06's shift. Tauc's line is fitted where α is 100,000 to 400,000 per cm. The index is at 1550 nm, from that spectrum alone. The index leaves out the defects' absorption, below the Tauc gap or under 0.25 eV in r²SCAN. A nearly gapless cell's index can be a fifth from the others'.", "check_against_measurements": {"summary": "Against measurements on chalcogenide films and glasses, this method's mean error, and its root-mean-square error in a change, were: density 3% low and 4% (32 cases, and 1 with no value); Young's modulus 14% low and 20% (32 cases); index 7% high and 11% (18 cases); dielectric constant κ 4% high and 24% (8 cases, and 2 with no value); Tauc gap 22% low and 29% (27 cases). Over amorphous materials of all sorts, they were 1% high and 2% for 50 bond lengths, and 1% high and 13% for 53 coordination numbers. Between like materials the Tauc gap did no better than predicting no change. There were too few cases to judge dielectric constant κ. No formation energy or thermal conductivity was compared.", "properties": {"density": {"bar": "met", "least_change_taken_as_resolved": "10%"}, "Young's modulus": {"bar": "missed, with an error in a change of 20%, against a bar of 13% and 44% for predicting no change", "least_change_taken_as_resolved": "22%"}, "refractive index": {"bar": "missed, with an error in a change of 11%, against a bar of 3.5% and 22% for predicting no change", "least_change_taken_as_resolved": "13%"}, "mean bond length": {"bar": "missed, with an error in a change of 2.7% among films, against a bar of 2% and 22% for predicting no change", "least_change_taken_as_resolved": "4%"}, "mean coordination number": {"bar": "missed, with an error in a change of 13% (15% among films), against a bar of 10% and 69% for predicting no change", "least_change_taken_as_resolved": "17%"}}, "failed": {"Tauc gap, between like materials": "an error in a change of 29%, against a bar of 9% and 24% for predicting no change"}}, "atoms_in_the_cell": {"Ge": 24, "Sb": 16, "Si": 16, "Te": 46}, "density_g_per_cm3": 5.099, "youngs_modulus_gpa": 27.387, "mean_coordination": 2.961, "mean_bond_length_angstrom": 2.637, "formation_energy_ev_per_atom": 0.07, "bulk_modulus_gpa": 20.87, "shear_modulus_gpa": 10.687, "failures": [], "structure_from_the_learned_potential": {"cubic_cell_side_angstrom": 14.697, "positions_angstrom": {"Ge": [[6.207, 2.271, 13.082], [2.868, 12.837, 6.526], [7.115, 5.862, 11.329], [1.742, 7.885, 14.485], [6.98, 14.209, 7.431], [13.363, 0.839, 14.598], [10.545, 12.487, 0.968], [3.998, 8.898, 0.791], [13.774, 11.959, 12.954], [14.136, 6.993, 0.221], [6.194, 14.689, 5.125], [14.572, 4.549, 0.146], [6.525, 5.938, 1.477], [5.735, 1.132, 8.85], [6.55, 11.913, 8.077], [4.233, 13.278, 4.475], [2.851, 0.245, 3.16], [0.35, 9.546, 7.715], [12.658, 7.924, 13.195], [10.698, 11.112, 6.034], [5.537, 7.655, 4.25], [7.653, 8.462, 13.576], [4.169, 11.473, 8.063], [5.822, 0.553, 11.233]], "Sb": [[10.974, 5.922, 12.787], [5.81, 7.084, 9.154], [12.898, 13.796, 7.692], [12.3, 4.096, 4.513], [2.289, 1.926, 12.173], [3.073, 10.783, 10.38], [10.562, 12.24, 8.491], [2.811, 4.217, 8.421], [10.948, 1.183, 6.885], [13.318, 0.532, 10.189], [14.448, 8.276, 11.197], [13.339, 10.4, 9.55], [9.47, 0.676, 10.585], [10.672, 8.454, 1.971], [7.885, 11.021, 10.158], [11.443, 13.374, 11.407]], "Si": [[6.951, 10.073, 6.604], [4.929, 2.001, 5.586], [5.222, 12.945, 0.97], [8.174, 2.686, 2.961], [11.598, 1.825, 3.344], [11.619, 9.577, 14.565], [8.05, 0.366, 3.567], [8.124, 4.228, 4.76], [10.297, 0.185, 4.489], [6.275, 3.807, 6.15], [13.638, 1.278, 2.271], [9.236, 14.46, 8.136], [3.782, 1.833, 7.614], [13.927, 7.754, 6.639], [0.631, 4.781, 6.979], [4.574, 11.589, 2.766]], "Te": [[2.418, 4.419, 14.357], [2.313, 8.386, 9.034], [3.751, 0.275, 0.704], [11.731, 12.794, 4.227], [0.317, 14.165, 3.345], [8.277, 3.576, 11.953], [0.576, 12.336, 10.034], [13.148, 7.34, 2.59], [1.809, 0.283, 7.554], [0.103, 3.514, 2.517], [3.123, 2.705, 4.008], [13.154, 11.308, 0.879], [5.814, 9.28, 11.166], [7.672, 13.809, 1.35], [0.868, 11.267, 5.825], [14.129, 2.713, 6.164], [9.186, 7.605, 11.354], [3.973, 6.5, 2.415], [0.558, 14.037, 13.725], [13.15, 3.076, 13.247], [8.071, 8.101, 7.761], [10.957, 14.659, 13.973], [1.129, 10.032, 12.978], [11.662, 8.547, 5.816], [7.245, 3.256, 8.432], [2.391, 10.491, 2.293], [6.184, 3.28, 1.595], [13.604, 6.007, 8.458], [6.347, 9.788, 2.393], [5.668, 6.498, 13.461], [0.776, 3.078, 10.1], [10.235, 2.923, 1.512], [9.743, 10.882, 13.563], [7.527, 13.261, 11.822], [5.176, 11.352, 13.782], [1.991, 6.314, 12.354], [10.067, 4.178, 6.371], [11.52, 2.663, 9.789], [4.508, 9.657, 6.126], [0.96, 6.562, 5.188], [4.507, 3.486, 11.387], [8.065, 6.58, 3.891], [3.499, 14.101, 11.406], [8.451, 10.76, 4.694], [9.34, 6.495, 0.373], [4.733, 5.761, 6.298]]}}, "structure_relaxed_by_dft": {"cubic_cell_side_angstrom": 14.828, "positions_angstrom": {"Ge": [[6.23, 2.359, 13.095], [2.954, 12.909, 6.536], [7.267, 5.94, 11.444], [1.716, 7.997, 14.624], [7.016, 14.355, 7.502], [13.458, 0.861, 14.711], [10.61, 12.603, 0.979], [3.987, 8.825, 0.849], [13.844, 12.018, 13.147], [14.248, 7.077, 0.264], [6.251, 14.804, 5.162], [14.718, 4.618, 0.162], [6.595, 6.104, 1.451], [5.716, 1.119, 8.899], [6.656, 12.033, 8.135], [4.291, 13.37, 4.492], [2.875, 0.205, 3.192], [0.307, 9.722, 7.76], [12.76, 8.002, 13.343], [10.757, 11.209, 6.068], [5.509, 7.559, 4.306], [7.44, 8.73, 13.617], [4.26, 11.564, 8.104], [5.916, 0.562, 11.294]], "Sb": [[11.002, 6.03, 12.997], [5.893, 7.265, 9.345], [12.937, 13.802, 7.825], [12.389, 4.098, 4.536], [2.376, 1.941, 12.272], [3.093, 10.909, 10.411], [10.499, 12.328, 8.553], [2.834, 4.141, 8.432], [11.105, 1.14, 6.957], [13.437, 0.494, 10.258], [14.515, 8.399, 11.293], [13.491, 10.642, 9.656], [9.636, 0.759, 10.65], [10.785, 8.534, 1.991], [7.981, 11.127, 10.241], [11.53, 13.502, 11.476]], "Si": [[7.048, 10.174, 6.663], [4.988, 2.003, 5.572], [5.292, 13.104, 1.023], [8.232, 2.698, 2.998], [11.699, 1.792, 3.373], [11.705, 9.671, 14.702], [8.107, 0.378, 3.601], [8.206, 4.239, 4.787], [10.364, 0.204, 4.544], [6.343, 3.793, 6.164], [13.746, 1.291, 2.29], [9.29, 14.619, 8.211], [3.809, 1.794, 7.583], [14.032, 7.873, 6.733], [0.613, 4.796, 7.055], [4.573, 11.711, 2.758]], "Te": [[2.47, 4.48, 14.489], [2.244, 8.523, 9.061], [3.78, 0.277, 0.735], [11.786, 12.929, 4.25], [0.297, 14.339, 3.427], [8.408, 3.621, 12.005], [0.687, 12.508, 10.113], [13.302, 7.489, 2.653], [1.835, 0.25, 7.46], [0.1, 3.529, 2.534], [3.218, 2.699, 3.947], [13.245, 11.392, 0.936], [5.85, 9.403, 11.353], [7.751, 13.962, 1.373], [0.962, 11.319, 5.805], [14.197, 2.741, 6.241], [9.261, 7.735, 11.585], [3.884, 6.526, 2.444], [0.501, 14.165, 13.813], [13.301, 3.129, 13.386], [8.162, 8.286, 7.993], [11.047, 14.813, 14.054], [1.127, 10.125, 13.077], [11.74, 8.633, 5.887], [7.282, 3.216, 8.459], [2.415, 10.543, 2.265], [6.361, 3.419, 1.521], [13.746, 6.086, 8.529], [6.33, 9.891, 2.463], [5.753, 6.513, 13.543], [0.851, 2.976, 10.124], [10.292, 2.768, 1.52], [9.827, 11.001, 13.7], [7.672, 13.451, 11.823], [5.338, 11.488, 13.965], [1.953, 6.37, 12.504], [10.155, 4.15, 6.394], [11.691, 2.677, 9.795], [4.61, 9.692, 6.178], [0.92, 6.618, 5.293], [4.516, 3.577, 11.407], [8.087, 6.635, 4.02], [3.651, 14.162, 11.717], [8.544, 10.683, 4.683], [9.629, 6.387, 0.616], [4.846, 5.801, 6.428]]}}, "run_times": ["melt and quench on a learned NEP in LAMMPS, and an anneal on PET-MAD-S 1.6, 6 runs (98 to 102 atoms): 687 to 723 s each on 4 vCPUs (Intel Xeon).", "r²SCAN+rVV10 relaxation in VASP, 6 runs (98 to 102 atoms): 450 to 1,267 s each on 16 vCPUs (AMD EPYC, Intel Xeon).", "r²SCAN response to a field in VASP, 4 runs (98 to 102 atoms): 1,453 to 3,484 s each on 16 vCPUs (AMD EPYC, Intel Xeon).", "r²SCAN+rVV10 force constants in VASP, 4 runs (98 to 102 atoms): 377 to 644 s each on 16 vCPUs (AMD EPYC, Intel Xeon).", "r²SCAN+rVV10 elastic constants in VASP, 6 runs (98 to 102 atoms): 763 to 1,511 s each on 16 vCPUs (AMD EPYC, Intel Xeon).", "HSE06 levels in VASP, 4 runs (98 to 102 atoms): 173 to 292 s each on 16 vCPUs (AMD EPYC).", "r²SCAN optical spectrum in VASP, 4 runs (98 to 102 atoms): 428 to 590 s each on 16 vCPUs (AMD EPYC, Intel Xeon)."]}